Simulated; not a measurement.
{"formula": "Ca4P6O19", "space_group": "P-1", "property": "infrared spectrum", "method": {"name": "r²SCAN, from the harmonic vibrations at Γ and the Born charges", "program": "dft", "known_error": "In our tests of r²SCAN on 200 measured infrared and Raman lines of 41 crystals, half of the frequencies were within 1.6% and nine in ten within 7%, soft ones worst, but no intensity was compared with a measurement."}, "notes": ["By symmetry, the optical modes are 87Ag, seen in Raman spectra alone; and 84Au, seen in infrared spectra alone.", "Only a few kinds of bond are examined in naming a mode's motion, so it may also stretch others.", "The lines are at their harmonic, transverse frequencies. Stability away from Γ wasn't calculated. Intensities are areas, averaged over directions and for a mole of the formula as it's written. A relative one has the largest as 100, and is null where symmetry forbids the line. Only the main shares of the kinetic energy are given.", "The remaining notes are on the crystal's structure and ground state.", "The gap in r²SCAN is typically 20 to 30% too narrow, by our tests."], "values": {"infrared_active_lines": 84, "strongest_line_cm-1": 920, "its_intensity_km_per_mol": 1894, "total_intensity_km_per_mol": 20314, "highest_polar_longitudinal_frequency_cm-1": 1331, "lines": [{"frequency_cm-1": 44, "symmetry": "Au", "relative_intensity": 1, "raman_active": false, "kinetic_energy": "O 61%, Ca 20%, P 19%"}, {"frequency_cm-1": 56, "symmetry": "Ag", "relative_intensity": null, "raman_active": true, "kinetic_energy": "O 63%, Ca 20%, P 17%", "motion": "bends P₆O₁₉ groups"}, {"frequency_cm-1": 59, "symmetry": "Ag", "relative_intensity": null, "raman_active": true, "kinetic_energy": "O 66%, P 22%"}, {"frequency_cm-1": 67, "symmetry": "Ag", "relative_intensity": null, "raman_active": true, "kinetic_energy": "O 57%, P 22%, Ca 21%"}, {"frequency_cm-1": 80, "symmetry": "Ag", "relative_intensity": null, "raman_active": true, "kinetic_energy": "O 48%, Ca 26%, P 26%", "motion": "shifts P₆O₁₉ groups"}, {"frequency_cm-1": 82, "symmetry": "Au", "relative_intensity": 1, "raman_active": false, "kinetic_energy": "O 68%, Ca 21%", "motion": "bends P₆O₁₉ groups"}, {"frequency_cm-1": 86, "symmetry": "Au", "relative_intensity": 2, "raman_active": false, "kinetic_energy": "O 52%, Ca 30%, P 18%"}, {"frequency_cm-1": 87, "symmetry": "Ag", "relative_intensity": null, "raman_active": true, "kinetic_energy": "O 52%, Ca 27%, P 22%"}, {"frequency_cm-1": 91, "symmetry": "Au", "relative_intensity": 2, "raman_active": false, "kinetic_energy": "O 53%, Ca 37%"}, {"frequency_cm-1": 95, "symmetry": "Au", "relative_intensity": 0, "raman_active": false, "kinetic_energy": "O 69%, P 24%", "motion": "bends P₆O₁₉ groups"}, {"frequency_cm-1": 97, "symmetry": "Ag", "relative_intensity": null, "raman_active": true, "kinetic_energy": "O 52%, Ca 35%", "motion": "bends P₆O₁₉ groups"}, {"frequency_cm-1": 107, "symmetry": "Ag", "relative_intensity": null, "raman_active": true, "kinetic_energy": "O 56%, P 24%, Ca 20%"}, {"frequency_cm-1": 109, "symmetry": "Au", "relative_intensity": 2, "raman_active": false, "kinetic_energy": "O 60%, Ca 20%, P 20%", "motion": "bends P₆O₁₉ groups"}, {"frequency_cm-1": 109, "symmetry": "Ag", "relative_intensity": null, "raman_active": true, "kinetic_energy": "O 79%", "motion": "bends P₆O₁₉ groups"}, {"frequency_cm-1": 118, "symmetry": "Ag", "relative_intensity": null, "raman_active": true, "kinetic_energy": "O 46%, Ca 36%, P 18%"}, {"frequency_cm-1": 121, "symmetry": "Ag", "relative_intensity": null, "raman_active": true, "kinetic_energy": "O 59%, Ca 22%, P 19%"}, {"frequency_cm-1": 123, "symmetry": "Au", "relative_intensity": 2, "raman_active": false, "kinetic_energy": "O 48%, Ca 44%"}, {"frequency_cm-1": 124, "symmetry": "Au", "relative_intensity": 0, "raman_active": false, "kinetic_energy": "O 75%, P 15%", "motion": "bends P₆O₁₉ groups"}, {"frequency_cm-1": 128, "symmetry": "Ag", "relative_intensity": null, "raman_active": true, "kinetic_energy": "O 47%, Ca 36%, P 17%"}, {"frequency_cm-1": 131, "symmetry": "Au", "relative_intensity": 7, "raman_active": false, "kinetic_energy": "O 54%, Ca 25%, P 21%", "motion": "bends P₆O₁₉ groups"}, {"frequency_cm-1": 132, "symmetry": "Ag", "relative_intensity": null, "raman_active": true, "kinetic_energy": "O 56%, Ca 25%, P 19%"}, {"frequency_cm-1": 135, "symmetry": "Au", "relative_intensity": 7, "raman_active": false, "kinetic_energy": "Ca 49%, O 37%"}, {"frequency_cm-1": 138, "symmetry": "Ag", "relative_intensity": null, "raman_active": true, "kinetic_energy": "O 50%, Ca 33%, P 17%"}, {"frequency_cm-1": 141, "symmetry": "Ag", "relative_intensity": null, "raman_active": true, "kinetic_energy": "O 69%, P 19%", "motion": "bends P₆O₁₉ groups"}, {"frequency_cm-1": 145, "symmetry": "Au", "relative_intensity": 0, "raman_active": false, "kinetic_energy": "O 64%, P 25%", "motion": "bends P₆O₁₉ groups"}, {"frequency_cm-1": 153, "symmetry": "Au", "relative_intensity": 0, "raman_active": false, "kinetic_energy": "O 69%, Ca 20%", "motion": "bends P₆O₁₉ groups"}, {"frequency_cm-1": 155, "symmetry": "Ag", "relative_intensity": null, "raman_active": true, "kinetic_energy": "O 51%, Ca 33%, P 17%"}, {"frequency_cm-1": 157, "symmetry": "Ag", "relative_intensity": null, "raman_active": true, "kinetic_energy": "Ca 46%, O 41%"}, {"frequency_cm-1": 157, "symmetry": "Au", "relative_intensity": 4, "raman_active": false, "kinetic_energy": "O 48%, Ca 36%, P 16%"}, {"frequency_cm-1": 161, "symmetry": "Au", "relative_intensity": 4, "raman_active": false, "kinetic_energy": "O 72%, Ca 21%", "motion": "bends P₆O₁₉ groups"}, {"frequency_cm-1": 163, "symmetry": "Ag", "relative_intensity": null, "raman_active": true, "kinetic_energy": "O 58%, Ca 26%, P 16%"}, {"frequency_cm-1": 167, "symmetry": "Au", "relative_intensity": 3, "raman_active": false, "kinetic_energy": "Ca 56%, O 36%"}, {"frequency_cm-1": 168, "symmetry": "Ag", "relative_intensity": null, "raman_active": true, "kinetic_energy": "O 63%, Ca 27%", "motion": "bends P₆O₁₉ groups"}, {"frequency_cm-1": 173, "symmetry": "Ag", "relative_intensity": null, "raman_active": true, "kinetic_energy": "O 74%, Ca 16%", "motion": "bends P₆O₁₉ groups"}, {"frequency_cm-1": 174, "symmetry": "Ag", "relative_intensity": null, "raman_active": true, "kinetic_energy": "O 66%, Ca 18%, P 16%", "motion": "bends P₆O₁₉ groups"}, {"frequency_cm-1": 179, "symmetry": "Au", "relative_intensity": 2, "raman_active": false, "kinetic_energy": "O 59%, Ca 30%", "motion": "bends P₆O₁₉ groups"}, {"frequency_cm-1": 182, "symmetry": "Au", "relative_intensity": 2, "raman_active": false, "kinetic_energy": "O 62%, Ca 28%", "motion": "bends P₆O₁₉ groups"}, {"frequency_cm-1": 190, "symmetry": "Ag", "relative_intensity": null, "raman_active": true, "kinetic_energy": "O 58%, Ca 36%", "motion": "bends P₆O₁₉ groups"}, {"frequency_cm-1": 191, "symmetry": "Au", "relative_intensity": 0, "raman_active": false, "kinetic_energy": "O 57%, Ca 34%", "motion": "bends P₆O₁₉ groups"}, {"frequency_cm-1": 200, "symmetry": "Ag", "relative_intensity": null, "raman_active": true, "kinetic_energy": "O 63%, Ca 28%", "motion": "bends P₆O₁₉ groups"}, {"frequency_cm-1": 200, "symmetry": "Au", "relative_intensity": 4, "raman_active": false, "kinetic_energy": "O 69%, P 16%, Ca 16%", "motion": "bends P₆O₁₉ groups"}, {"frequency_cm-1": 201, "symmetry": "Ag", "relative_intensity": null, "raman_active": true, "kinetic_energy": "O 47%, Ca 42%"}, {"frequency_cm-1": 205, "symmetry": "Au", "relative_intensity": 2, "raman_active": false, "kinetic_energy": "O 68%, Ca 23%", "motion": "bends P₆O₁₉ groups"}, {"frequency_cm-1": 207, "symmetry": "Ag", "relative_intensity": null, "raman_active": true, "kinetic_energy": "Ca 52%, O 40%"}, {"frequency_cm-1": 208, "symmetry": "Au", "relative_intensity": 3, "raman_active": false, "kinetic_energy": "O 51%, Ca 38%"}, {"frequency_cm-1": 212, "symmetry": "Ag", "relative_intensity": null, "raman_active": true, "kinetic_energy": "O 72%, Ca 17%", "motion": "bends P₆O₁₉ groups"}, {"frequency_cm-1": 214, "symmetry": "Ag", "relative_intensity": null, "raman_active": true, "kinetic_energy": "O 45%, Ca 45%"}, {"frequency_cm-1": 217, "symmetry": "Au", "relative_intensity": 7, "raman_active": false, "kinetic_energy": "Ca 58%, O 36%"}, {"frequency_cm-1": 223, "symmetry": "Au", "relative_intensity": 2, "raman_active": false, "kinetic_energy": "O 73%, Ca 19%", "motion": "bends P₆O₁₉ groups"}, {"frequency_cm-1": 228, "symmetry": "Au", "relative_intensity": 7, "raman_active": false, "kinetic_energy": "O 51%, Ca 45%"}, {"frequency_cm-1": 228, "symmetry": "Ag", "relative_intensity": null, "raman_active": true, "kinetic_energy": "Ca 52%, O 42%"}, {"frequency_cm-1": 234, "symmetry": "Au", "relative_intensity": 3, "raman_active": false, "kinetic_energy": "O 54%, Ca 40%", "motion": "bends P₆O₁₉ groups"}, {"frequency_cm-1": 236, "symmetry": "Ag", "relative_intensity": null, "raman_active": true, "kinetic_energy": "O 56%, Ca 36%", "motion": "bends P₆O₁₉ groups"}, {"frequency_cm-1": 247, "symmetry": "Ag", "relative_intensity": null, "raman_active": true, "kinetic_energy": "Ca 59%, O 39%"}, {"frequency_cm-1": 250, "symmetry": "Au", "relative_intensity": 11, "raman_active": false, "kinetic_energy": "O 47%, Ca 39%"}, {"frequency_cm-1": 255, "symmetry": "Ag", "relative_intensity": null, "raman_active": true, "kinetic_energy": "Ca 50%, O 43%"}, {"frequency_cm-1": 255, "symmetry": "Au", "relative_intensity": 28, "raman_active": false, "kinetic_energy": "Ca 59%, O 34%"}, {"frequency_cm-1": 260, "symmetry": "Au", "relative_intensity": 3, "raman_active": false, "kinetic_energy": "Ca 59%, O 34%"}, {"frequency_cm-1": 264, "symmetry": "Ag", "relative_intensity": null, "raman_active": true, "kinetic_energy": "O 50%, Ca 41%"}, {"frequency_cm-1": 266, "symmetry": "Au", "relative_intensity": 5, "raman_active": false, "kinetic_energy": "O 61%, Ca 28%", "motion": "bends P₆O₁₉ groups"}, {"frequency_cm-1": 269, "symmetry": "Ag", "relative_intensity": null, "raman_active": true, "kinetic_energy": "Ca 48%, O 47%"}, {"frequency_cm-1": 270, "symmetry": "Au", "relative_intensity": 3, "raman_active": false, "kinetic_energy": "O 63%, Ca 29%", "motion": "bends P₆O₁₉ groups"}, {"frequency_cm-1": 271, "symmetry": "Ag", "relative_intensity": null, "raman_active": true, "kinetic_energy": "O 72%, Ca 18%", "motion": "bends P₆O₁₉ groups"}, {"frequency_cm-1": 282, "symmetry": "Ag", "relative_intensity": null, "raman_active": true, "kinetic_energy": "O 58%, Ca 34%"}, {"frequency_cm-1": 283, "symmetry": "Au", "relative_intensity": 9, "raman_active": false, "kinetic_energy": "O 54%, Ca 37%", "motion": "bends P₆O₁₉ groups"}, {"frequency_cm-1": 291, "symmetry": "Ag", "relative_intensity": null, "raman_active": true, "kinetic_energy": "O 55%, Ca 38%", "motion": "bends P₆O₁₉ groups"}, {"frequency_cm-1": 295, "symmetry": "Au", "relative_intensity": 6, "raman_active": false, "kinetic_energy": "O 69%, Ca 22%", "motion": "bends P₆O₁₉ groups"}, {"frequency_cm-1": 303, "symmetry": "Ag", "relative_intensity": null, "raman_active": true, "kinetic_energy": "O 73%, Ca 18%", "motion": "bends P₆O₁₉ groups"}, {"frequency_cm-1": 306, "symmetry": "Au", "relative_intensity": 15, "raman_active": false, "kinetic_energy": "O 61%, Ca 33%", "motion": "bends P₆O₁₉ groups"}, {"frequency_cm-1": 317, "symmetry": "Ag", "relative_intensity": null, "raman_active": true, "kinetic_energy": "O 77%", "motion": "bends P₆O₁₉ groups"}, {"frequency_cm-1": 318, "symmetry": "Au", "relative_intensity": 6, "raman_active": false, "kinetic_energy": "O 79%", "motion": "bends P₆O₁₉ groups"}, {"frequency_cm-1": 325, "symmetry": "Au", "relative_intensity": 2, "raman_active": false, "kinetic_energy": "O 77%, Ca 15%", "motion": "bends P₆O₁₉ groups"}, {"frequency_cm-1": 331, "symmetry": "Ag", "relative_intensity": null, "raman_active": true, "kinetic_energy": "O 84%", "motion": "bends P₆O₁₉ groups"}, {"frequency_cm-1": 336, "symmetry": "Ag", "relative_intensity": null, "raman_active": true, "kinetic_energy": "O 85%", "motion": "bends P₆O₁₉ groups"}, {"frequency_cm-1": 339, "symmetry": "Au", "relative_intensity": 0, "raman_active": false, "kinetic_energy": "O 87%", "motion": "bends P₆O₁₉ groups"}, {"frequency_cm-1": 346, "symmetry": "Au", "relative_intensity": 1, "raman_active": false, "kinetic_energy": "O 92%", "motion": "bends P₆O₁₉ groups"}, {"frequency_cm-1": 350, "symmetry": "Ag", "relative_intensity": null, "raman_active": true, "kinetic_energy": "O 90%", "motion": "bends P₆O₁₉ groups"}, {"frequency_cm-1": 360, "symmetry": "Ag", "relative_intensity": null, "raman_active": true, "kinetic_energy": "O 87%", "motion": "bends P₆O₁₉ groups"}, {"frequency_cm-1": 366, "symmetry": "Au", "relative_intensity": 1, "raman_active": false, "kinetic_energy": "O 87%", "motion": "bends P₆O₁₉ groups"}, {"frequency_cm-1": 369, "symmetry": "Ag", "relative_intensity": null, "raman_active": true, "kinetic_energy": "O 83%", "motion": "bends P₆O₁₉ groups"}, {"frequency_cm-1": 370, "symmetry": "Au", "relative_intensity": 1, "raman_active": false, "kinetic_energy": "O 87%", "motion": "bends P₆O₁₉ groups"}, {"frequency_cm-1": 375, "symmetry": "Ag", "relative_intensity": null, "raman_active": true, "kinetic_energy": "O 80%", "motion": "bends P₆O₁₉ groups"}, {"frequency_cm-1": 380, "symmetry": "Ag", "relative_intensity": null, "raman_active": true, "kinetic_energy": "O 82%", "motion": "bends P₆O₁₉ groups"}, {"frequency_cm-1": 381, "symmetry": "Au", "relative_intensity": 0, "raman_active": false, "kinetic_energy": "O 79%, P 15%", "motion": "bends P₆O₁₉ groups"}, {"frequency_cm-1": 387, "symmetry": "Au", "relative_intensity": 0, "raman_active": false, "kinetic_energy": "O 86%", "motion": "bends P₆O₁₉ groups"}, {"frequency_cm-1": 395, "symmetry": "Au", "relative_intensity": 1, "raman_active": false, "kinetic_energy": "O 88%", "motion": "bends P₆O₁₉ groups"}, {"frequency_cm-1": 401, "symmetry": "Ag", "relative_intensity": null, "raman_active": true, "kinetic_energy": "O 91%", "motion": "bends P₆O₁₉ groups"}, {"frequency_cm-1": 403, "symmetry": "Ag", "relative_intensity": null, "raman_active": true, "kinetic_energy": "O 82%, P 16%", "motion": "bends P₆O₁₉ groups"}, {"frequency_cm-1": 404, "symmetry": "Au", "relative_intensity": 2, "raman_active": false, "kinetic_energy": "O 86%", "motion": "bends P₆O₁₉ groups"}, {"frequency_cm-1": 422, "symmetry": "Ag", "relative_intensity": null, "raman_active": true, "kinetic_energy": "O 78%, P 20%", "motion": "bends P₆O₁₉ groups"}, {"frequency_cm-1": 422, "symmetry": "Au", "relative_intensity": 0, "raman_active": false, "kinetic_energy": "O 78%, P 18%", "motion": "bends P₆O₁₉ groups"}, {"frequency_cm-1": 430, "symmetry": "Au", "relative_intensity": 6, "raman_active": false, "kinetic_energy": "O 85%", "motion": "bends P₆O₁₉ groups"}, {"frequency_cm-1": 431, "symmetry": "Ag", "relative_intensity": null, "raman_active": true, "kinetic_energy": "O 87%", "motion": "bends P₆O₁₉ groups"}, {"frequency_cm-1": 447, "symmetry": "Ag", "relative_intensity": null, "raman_active": true, "kinetic_energy": "O 88%", "motion": "bends P₆O₁₉ groups"}, {"frequency_cm-1": 449, "symmetry": "Au", "relative_intensity": 0, "raman_active": false, "kinetic_energy": "O 89%", "motion": "bends P₆O₁₉ groups"}, {"frequency_cm-1": 476, "symmetry": "Au", "relative_intensity": 47, "raman_active": false, "kinetic_energy": "O 63%, P 36%", "motion": "bends P₆O₁₉ groups"}, {"frequency_cm-1": 482, "symmetry": "Ag", "relative_intensity": null, "raman_active": true, "kinetic_energy": "O 69%, P 30%", "motion": "bends P₆O₁₉ groups"}, {"frequency_cm-1": 486, "symmetry": "Au", "relative_intensity": 3, "raman_active": false, "kinetic_energy": "O 81%, P 19%", "motion": "bends P₆O₁₉ groups"}, {"frequency_cm-1": 488, "symmetry": "Ag", "relative_intensity": null, "raman_active": true, "kinetic_energy": "O 77%, P 21%", "motion": "bends P₆O₁₉ groups"}, {"frequency_cm-1": 493, "symmetry": "Au", "relative_intensity": 25, "raman_active": false, "kinetic_energy": "O 63%, P 36%", "motion": "bends P₆O₁₉ groups"}, {"frequency_cm-1": 501, "symmetry": "Ag", "relative_intensity": null, "raman_active": true, "kinetic_energy": "O 73%, P 26%", "motion": "bends P₆O₁₉ groups"}, {"frequency_cm-1": 503, "symmetry": "Ag", "relative_intensity": null, "raman_active": true, "kinetic_energy": "O 67%, P 31%", "motion": "bends P₆O₁₉ groups"}, {"frequency_cm-1": 506, "symmetry": "Au", "relative_intensity": 18, "raman_active": false, "kinetic_energy": "O 80%, P 19%", "motion": "bends P₆O₁₉ groups"}, {"frequency_cm-1": 511, "symmetry": "Ag", "relative_intensity": null, "raman_active": true, "kinetic_energy": "O 74%, P 25%", "motion": "bends P₆O₁₉ groups"}, {"frequency_cm-1": 514, "symmetry": "Au", "relative_intensity": 23, "raman_active": false, "kinetic_energy": "O 70%, P 28%", "motion": "bends P₆O₁₉ groups"}, {"frequency_cm-1": 517, "symmetry": "Au", "relative_intensity": 24, "raman_active": false, "kinetic_energy": "O 65%, P 33%", "motion": "bends P₆O₁₉ groups"}, {"frequency_cm-1": 526, "symmetry": "Ag", "relative_intensity": null, "raman_active": true, "kinetic_energy": "O 68%, P 31%", "motion": "bends P₆O₁₉ groups"}, {"frequency_cm-1": 527, "symmetry": "Au", "relative_intensity": 13, "raman_active": false, "kinetic_energy": "O 71%, P 28%", "motion": "bends P₆O₁₉ groups"}, {"frequency_cm-1": 533, "symmetry": "Ag", "relative_intensity": null, "raman_active": true, "kinetic_energy": "O 68%, P 30%", "motion": "bends P₆O₁₉ groups"}, {"frequency_cm-1": 538, "symmetry": "Au", "relative_intensity": 0, "raman_active": false, "kinetic_energy": "O 77%, P 20%", "motion": "bends P₆O₁₉ groups"}, {"frequency_cm-1": 543, "symmetry": "Ag", "relative_intensity": null, "raman_active": true, "kinetic_energy": "O 78%, P 21%", "motion": "bends P₆O₁₉ groups"}, {"frequency_cm-1": 547, "symmetry": "Au", "relative_intensity": 5, "raman_active": false, "kinetic_energy": "O 78%, P 21%", "motion": "bends P₆O₁₉ groups"}, {"frequency_cm-1": 555, "symmetry": "Ag", "relative_intensity": null, "raman_active": true, "kinetic_energy": "O 79%, P 20%", "motion": "bends P₆O₁₉ groups"}, {"frequency_cm-1": 555, "symmetry": "Au", "relative_intensity": 7, "raman_active": false, "kinetic_energy": "O 76%, P 22%", "motion": "bends P₆O₁₉ groups"}, {"frequency_cm-1": 560, "symmetry": "Ag", "relative_intensity": null, "raman_active": true, "kinetic_energy": "O 75%, P 23%", "motion": "bends P₆O₁₉ groups"}, {"frequency_cm-1": 563, "symmetry": "Au", "relative_intensity": 5, "raman_active": false, "kinetic_energy": "O 75%, P 24%", "motion": "bends P₆O₁₉ groups"}, {"frequency_cm-1": 572, "symmetry": "Ag", "relative_intensity": null, "raman_active": true, "kinetic_energy": "O 75%, P 23%", "motion": "bends P₆O₁₉ groups"}, {"frequency_cm-1": 579, "symmetry": "Ag", "relative_intensity": null, "raman_active": true, "kinetic_energy": "O 74%, P 25%", "motion": "bends P₆O₁₉ groups"}, {"frequency_cm-1": 583, "symmetry": "Au", "relative_intensity": 1, "raman_active": false, "kinetic_energy": "O 77%, P 22%", "motion": "bends P₆O₁₉ groups"}, {"frequency_cm-1": 588, "symmetry": "Au", "relative_intensity": 2, "raman_active": false, "kinetic_energy": "O 73%, P 26%", "motion": "bends P₆O₁₉ groups"}, {"frequency_cm-1": 589, "symmetry": "Ag", "relative_intensity": null, "raman_active": true, "kinetic_energy": "O 79%, P 20%", "motion": "bends P₆O₁₉ groups"}, {"frequency_cm-1": 605, "symmetry": "Au", "relative_intensity": 2, "raman_active": false, "kinetic_energy": "O 76%, P 23%", "motion": "bends P₆O₁₉ groups"}, {"frequency_cm-1": 606, "symmetry": "Ag", "relative_intensity": null, "raman_active": true, "kinetic_energy": "O 73%, P 25%", "motion": "bends P₆O₁₉ groups"}, {"frequency_cm-1": 676, "symmetry": "Au", "relative_intensity": 7, "raman_active": false, "kinetic_energy": "O 57%, P 42%", "motion": "stretches P–O symmetrically"}, {"frequency_cm-1": 682, "symmetry": "Ag", "relative_intensity": null, "raman_active": true, "kinetic_energy": "O 57%, P 43%", "motion": "stretches P–O symmetrically"}, {"frequency_cm-1": 701, "symmetry": "Au", "relative_intensity": 14, "raman_active": false, "kinetic_energy": "O 51%, P 49%", "motion": "stretches P–O symmetrically"}, {"frequency_cm-1": 714, "symmetry": "Ag", "relative_intensity": null, "raman_active": true, "kinetic_energy": "O 53%, P 46%", "motion": "stretches P–O symmetrically"}, {"frequency_cm-1": 729, "symmetry": "Ag", "relative_intensity": null, "raman_active": true, "kinetic_energy": "P 52%, O 48%", "motion": "stretches P–O symmetrically"}, {"frequency_cm-1": 736, "symmetry": "Au", "relative_intensity": 1, "raman_active": false, "kinetic_energy": "P 51%, O 48%", "motion": "stretches P–O"}, {"frequency_cm-1": 754, "symmetry": "Au", "relative_intensity": 1, "raman_active": false, "kinetic_energy": "P 61%, O 39%", "motion": "stretches P–O"}, {"frequency_cm-1": 756, "symmetry": "Ag", "relative_intensity": null, "raman_active": true, "kinetic_energy": "P 58%, O 42%", "motion": "stretches P–O"}, {"frequency_cm-1": 781, "symmetry": "Au", "relative_intensity": 8, "raman_active": false, "kinetic_energy": "P 65%, O 35%", "motion": "stretches P–O"}, {"frequency_cm-1": 787, "symmetry": "Ag", "relative_intensity": null, "raman_active": true, "kinetic_energy": "P 68%, O 32%", "motion": "stretches P–O"}, {"frequency_cm-1": 920, "symmetry": "Au", "relative_intensity": 100, "raman_active": false, "kinetic_energy": "O 85%, P 15%", "motion": "stretches P–O antisymmetrically"}, {"frequency_cm-1": 922, "symmetry": "Ag", "relative_intensity": null, "raman_active": true, "kinetic_energy": "O 85%, P 15%", "motion": "stretches P–O antisymmetrically"}, {"frequency_cm-1": 959, "symmetry": "Ag", "relative_intensity": null, "raman_active": true, "kinetic_energy": "O 81%, P 19%", "motion": "stretches P–O"}, {"frequency_cm-1": 965, "symmetry": "Au", "relative_intensity": 52, "raman_active": false, "kinetic_energy": "O 79%, P 21%", "motion": "stretches P–O"}, {"frequency_cm-1": 977, "symmetry": "Au", "relative_intensity": 15, "raman_active": false, "kinetic_energy": "O 81%, P 19%", "motion": "stretches P–O"}, {"frequency_cm-1": 984, "symmetry": "Ag", "relative_intensity": null, "raman_active": true, "kinetic_energy": "O 81%, P 18%", "motion": "stretches P–O"}, {"frequency_cm-1": 1010, "symmetry": "Au", "relative_intensity": 66, "raman_active": false, "kinetic_energy": "O 82%, P 18%", "motion": "stretches P–O"}, {"frequency_cm-1": 1011, "symmetry": "Ag", "relative_intensity": null, "raman_active": true, "kinetic_energy": "O 81%, P 18%", "motion": "stretches P–O"}, {"frequency_cm-1": 1034, "symmetry": "Au", "relative_intensity": 7, "raman_active": false, "kinetic_energy": "O 83%, P 17%", "motion": "stretches P–O"}, {"frequency_cm-1": 1046, "symmetry": "Ag", "relative_intensity": null, "raman_active": true, "kinetic_energy": "O 83%, P 17%", "motion": "stretches P–O"}, {"frequency_cm-1": 1058, "symmetry": "Au", "relative_intensity": 46, "raman_active": false, "kinetic_energy": "O 92%", "motion": "stretches P–O"}, {"frequency_cm-1": 1058, "symmetry": "Ag", "relative_intensity": null, "raman_active": true, "kinetic_energy": "O 96%", "motion": "stretches P–O"}, {"frequency_cm-1": 1073, "symmetry": "Au", "relative_intensity": 71, "raman_active": false, "kinetic_energy": "O 66%, P 34%", "motion": "stretches P–O"}, {"frequency_cm-1": 1075, "symmetry": "Ag", "relative_intensity": null, "raman_active": true, "kinetic_energy": "O 82%, P 18%", "motion": "stretches P–O"}, {"frequency_cm-1": 1080, "symmetry": "Ag", "relative_intensity": null, "raman_active": true, "kinetic_energy": "O 71%, P 29%", "motion": "stretches P–O"}, {"frequency_cm-1": 1083, "symmetry": "Au", "relative_intensity": 8, "raman_active": false, "kinetic_energy": "O 86%", "motion": "stretches P–O"}, {"frequency_cm-1": 1088, "symmetry": "Ag", "relative_intensity": null, "raman_active": true, "kinetic_energy": "O 62%, P 37%", "motion": "stretches P–O"}, {"frequency_cm-1": 1089, "symmetry": "Au", "relative_intensity": 37, "raman_active": false, "kinetic_energy": "O 71%, P 29%", "motion": "stretches P–O"}, {"frequency_cm-1": 1101, "symmetry": "Au", "relative_intensity": 9, "raman_active": false, "kinetic_energy": "O 62%, P 38%", "motion": "stretches P–O"}, {"frequency_cm-1": 1103, "symmetry": "Ag", "relative_intensity": null, "raman_active": true, "kinetic_energy": "O 72%, P 28%", "motion": "stretches P–O"}, {"frequency_cm-1": 1108, "symmetry": "Ag", "relative_intensity": null, "raman_active": true, "kinetic_energy": "O 59%, P 41%", "motion": "stretches P–O antisymmetrically"}, {"frequency_cm-1": 1118, "symmetry": "Au", "relative_intensity": 39, "raman_active": false, "kinetic_energy": "O 71%, P 29%", "motion": "stretches P–O"}, {"frequency_cm-1": 1126, "symmetry": "Au", "relative_intensity": 33, "raman_active": false, "kinetic_energy": "O 64%, P 36%", "motion": "stretches P–O"}, {"frequency_cm-1": 1134, "symmetry": "Ag", "relative_intensity": null, "raman_active": true, "kinetic_energy": "O 58%, P 42%", "motion": "stretches P–O antisymmetrically"}, {"frequency_cm-1": 1138, "symmetry": "Ag", "relative_intensity": null, "raman_active": true, "kinetic_energy": "O 71%, P 29%", "motion": "stretches P–O"}, {"frequency_cm-1": 1141, "symmetry": "Au", "relative_intensity": 17, "raman_active": false, "kinetic_energy": "O 60%, P 39%", "motion": "stretches P–O"}, {"frequency_cm-1": 1145, "symmetry": "Au", "relative_intensity": 2, "raman_active": false, "kinetic_energy": "O 69%, P 31%", "motion": "stretches P–O"}, {"frequency_cm-1": 1158, "symmetry": "Ag", "relative_intensity": null, "raman_active": true, "kinetic_energy": "O 69%, P 31%", "motion": "stretches P–O"}, {"frequency_cm-1": 1165, "symmetry": "Au", "relative_intensity": 33, "raman_active": false, "kinetic_energy": "O 61%, P 39%", "motion": "stretches P–O antisymmetrically"}, {"frequency_cm-1": 1182, "symmetry": "Ag", "relative_intensity": null, "raman_active": true, "kinetic_energy": "O 61%, P 39%", "motion": "stretches P–O antisymmetrically"}, {"frequency_cm-1": 1214, "symmetry": "Ag", "relative_intensity": null, "raman_active": true, "kinetic_energy": "O 56%, P 44%", "motion": "stretches P–O antisymmetrically"}, {"frequency_cm-1": 1231, "symmetry": "Au", "relative_intensity": 32, "raman_active": false, "kinetic_energy": "O 55%, P 45%", "motion": "stretches P–O antisymmetrically"}, {"frequency_cm-1": 1238, "symmetry": "Ag", "relative_intensity": null, "raman_active": true, "kinetic_energy": "O 54%, P 46%", "motion": "stretches P–O antisymmetrically"}, {"frequency_cm-1": 1252, "symmetry": "Au", "relative_intensity": 63, "raman_active": false, "kinetic_energy": "O 54%, P 46%", "motion": "stretches P–O antisymmetrically"}, {"frequency_cm-1": 1268, "symmetry": "Ag", "relative_intensity": null, "raman_active": true, "kinetic_energy": "O 57%, P 43%", "motion": "stretches P–O antisymmetrically"}, {"frequency_cm-1": 1269, "symmetry": "Au", "relative_intensity": 32, "raman_active": false, "kinetic_energy": "O 57%, P 43%", "motion": "stretches P–O antisymmetrically"}, {"frequency_cm-1": 1290, "symmetry": "Ag", "relative_intensity": null, "raman_active": true, "kinetic_energy": "O 57%, P 43%", "motion": "stretches P–O antisymmetrically"}, {"frequency_cm-1": 1302, "symmetry": "Au", "relative_intensity": 30, "raman_active": false, "kinetic_energy": "O 58%, P 42%", "motion": "stretches P–O antisymmetrically"}]}, "structure": {"cell": {"a": 6.872, "b": 9.173, "c": 12.82, "alpha": 109.59, "beta": 99.91, "gamma": 91.63}, "sites": [["Ca", "2i", 0.0264, 0.1837, 0.1478], ["Ca", "2i", 0.0986, 0.6484, 0.3338], ["Ca", "2i", 0.1878, 0.0094, 0.6348], ["Ca", "2i", 0.3537, 0.8716, 0.1223], ["P", "2i", 0.125, 0.1875, 0.88], ["P", "2i", 0.2049, 0.6307, 0.6212], ["P", "2i", 0.2728, 0.0526, 0.3754], ["P", "2i", 0.2857, 0.4621, 0.0923], ["P", "2i", 0.3733, 0.3314, 0.5833], ["P", "2i", 0.465, 0.759, 0.8496], ["O", "2i", 0.0023, 0.1172, 0.9436], ["O", "2i", 0.0061, 0.7753, 0.2126], ["O", "2i", 0.0496, 0.5941, 0.6795], ["O", "2i", 0.1113, 0.0958, 0.2973], ["O", "2i", 0.1286, 0.4324, 0.1523], ["O", "2i", 0.1601, 0.7245, 0.5462], ["O", "2i", 0.1792, 0.9681, 0.4417], ["O", "2i", 0.2197, 0.2677, 0.6307], ["O", "2i", 0.2404, 0.35, 0.9652], ["O", "2i", 0.2891, 0.0892, 0.8369], ["O", "2i", 0.2887, 0.477, 0.5504], ["O", "2i", 0.3066, 0.8138, 0.9163], ["O", "2i", 0.3355, 0.6204, 0.0943], ["O", "2i", 0.3502, 0.1336, 0.1202], ["O", "2i", 0.3892, 0.2156, 0.4635], ["O", "2i", 0.3902, 0.7255, 0.7181], ["O", "2i", 0.4241, 0.6185, 0.3492], ["O", "2i", 0.4378, 0.9725, 0.3201], ["O", "2i", 0.4901, 0.4047, 0.1422]], "relaxed_in": "r²SCAN", "starting_structure": "a calculated one from the Materials Project"}, "ground_state": {"method": "r²SCAN", "program": "dft", "energy_above_hull_meV_per_atom": 1, "magnetic_order": "none"}, "notes_on_the_results": {"notes": ["The Born charges, as means over directions and each element's atoms, are 2.51 for Ca, 3.54 for P and −1.65 for O. A line's dipole needn't follow from the mean Born charges, since their principal values run from −3.51 to −0.81 for O."]}, "run_times": {"this_property": ["r²SCAN DFPT Γ-point phonons, permittivity and Born charges with their ground state (58 atoms, 18 k-points, further k-points of its own for the field's response): 5.6 min on 16 vCPUs (AMD EPYC)."]}}